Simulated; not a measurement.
{"formula": "MgGa2O4", "space_group": "P4_122", "property": "orbital make-up of the electronic states", "method": {"name": "r²SCAN, with Löwdin's projections of the states", "program": "our DFT code", "known_error": "In our tests on 61 crystals, our DFT code and VASP agreed within 0.05 eV on a centre and 1 point on a share nine times in ten, but another choice of orbitals often changes a share by 10 to 60% of itself, and typically moves a centre by 0.1 eV, or by 0.3 for an early metal's d and 0.7 for a metal's p."}, "notes": ["Our DFT code projects the states on free atoms' orbitals, made orthogonal by Löwdin's method, and our own script averages over energy, so counts and shares are approximate.", "A shell's centre is the mean energy of the middle 80% of its filled states, over all its element's atoms, and its marks are the means around their 10% and 90% points. Its count includes its share of the bonds, so a formally empty shell has one too.", "What a shell has below the lowest energy that is counted, as in the 2s bands of N, O and F, is left out, so its count can be short.", "Energies are from the valence-band top, and states are counted down to −12 eV, or −17 for Ga 4s. A shell may have gaps between its marks, so its centre is a mean and needn't be a level. Weight in a distant band can pull a mark far out, and the centre too.", "The shares of the highest filled and the lowest empty state are means over any states that are degenerate with them. Those within 0.3 eV can differ, since a flatter band nearby can outweigh that state.", "The remaining notes are on the crystal's structure and ground state.", "The gap in r²SCAN is typically 20 to 30% too narrow, by our tests."], "caution": "Some of these results are doubtful; see the notes after them.", "structure": {"cell": {"a": 5.849, "c": 8.264}, "sites": [["Mg", "4a", 0, 0.2448, 0], ["Ga", "4b", 0.5, 0.2427, 0], ["Ga", "4c", 0.2533, 0.2533, 0.375], ["O", "8d", 0.0106, 0.2579, 0.751], ["O", "8d", 0.258, 0.4865, 0.9899]], "relaxed_in": "r²SCAN", "starting_structure": "a calculated one from the Open Quantum Materials Database"}, "values": {"filled_shells": {"Ga 4s": {"electrons_per_atom": 0.5, "centre_eV": -5.38, "lower_mark_eV": -6.6, "upper_mark_eV": -3.4}, "Ga 4p": {"electrons_per_atom": 0.8, "centre_eV": -3.24, "lower_mark_eV": -5.1, "upper_mark_eV": -1.6}, "O 2p": {"electrons_per_atom": 5.1, "centre_eV": -2.02, "lower_mark_eV": -4.9, "upper_mark_eV": -0.4}}, "shares_within_0.3_eV_of_the_valence_band_top_percent": {"O 2p": 97, "the rest": 3}, "shares_within_0.3_eV_of_the_conduction_band_bottom_percent": {"Ga 4s": 44, "O 2p": 8, "Ga 4p": 2, "the rest": 46}, "shares_of_the_highest_filled_state_percent": {"O 2p": 97, "the rest": 3}, "shares_of_the_lowest_empty_state_percent": {"Ga 4s": 46, "O 2p": 5, "the rest": 49}}, "ground_state": {"method": "r²SCAN", "program": "our DFT code", "energy_above_hull_meV_per_atom": 0, "magnetic_order": "none"}, "notes_on_the_results": {"notes": ["The rest of the states lies in shells that aren't named, such as most elements' outer s, or in no orbital, as between the atoms. At the conduction-band bottom it is so large that the named shells are a poor description. Most metals' empty p shells aren't projected on, so their neighbours' counts and shares take in part of that weight."]}, "run_times": {"this_property": ["Our DFT code, r²SCAN single point with density of states (28 atoms, 75 k-points, 700-point k-mesh for the density of states): 44 s on 16 vCPUs (AMD EPYC)."]}}